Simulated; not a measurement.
{"formula": "Sr6Rh5O15", "space_group": "R32", "property": "band gap", "method": {"name": "HSE06, without phonons or spin–orbit coupling", "program": "dft", "known_error": "In our one test on a magnet of a 4d or 5d metal HSE06's gap was about 2 eV wider than the measured one, and in 44 magnetic insulators of 3d metals it missed by 0.7 eV on average."}, "notes": ["Whether the gap is direct is judged in the zone of the magnetic cell, which is twice as large as the crystal's primitive cell and folds its bands.", "An atomic sphere holds only a third to three quarters of a 4d or 5d ion's spin.", "The remaining notes are on the crystal's structure and ground state.", "r²SCAN can choose the wrong magnetic order, or give one to a crystal that really has none."], "caution": "Some of these results are doubtful; see the notes after them.", "values": {"band_gap_eV": 1.54, "gap_type": "direct", "least_direct_gap_eV": 1.54, "sizes_of_the_largest_moments_within_atomic_spheres_μB": {"Rh": 0.55}}, "structure": {"cell": {"a": 9.666, "c": 13.062}, "sites": [["Sr", "9d", 0.6443, 0, 0], ["Sr", "9e", 0.3187, 0, 0.5], ["Rh", "3a", 0, 0, 0], ["Rh", "6c", 0, 0, 0.2083], ["Rh", "6c", 0, 0, 0.4029], ["O", "9e", 0.8361, 0, 0.5], ["O", "18f", 0.0177, 0.1744, 0.6917], ["O", "18f", 0.043, 0.872, 0.1073]], "relaxed_in": "r²SCAN", "starting_structure": "a calculated one from the Materials Project"}, "ground_state": {"method": "r²SCAN", "program": "dft", "energy_above_hull_meV_per_atom": 0, "band_gap_eV": 0.3, "magnetic_order": "antiferromagnetic"}, "notes_on_the_results": {"notes": ["HSE06 can hold up moments and open a false gap in a compound of a 4d or 5d metal that is really a metal, as many ruthenates and molybdates are.", "The remaining notes are on the crystal's structure and ground state.", "In its magnetic order, a distortion shifts atoms by up to 0.04 Å, which is averaged out in the structure that is given.", "The ground state leaves out spin–orbit coupling, which is strong on Rh, and can change or remove the moments, and with them the order and any gap."]}, "run_times": {"this_property": ["HSE06 single point with band energies (52 atoms, 8 k-points, bands at 1 k-point, spin-polarised): 97 s on 32 vCPUs (AMD EPYC)."]}}